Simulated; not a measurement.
{"formula": "Cs3WCl7", "space_group": "P4/mbm", "property": "effective masses", "method": {"name": "r²SCAN+U+rVV10 without spin–orbit coupling or phonons, as the bare bands' conductivity masses, averaged over each edge's carriers at 300 K", "program": "The DFT code and BoltzTraP2 26.3.1"}, "notes": ["A carrier's mass is the harmonic mean over directions.", "The distance to the next band is the least at one k-point, among the states within 0.1 eV of the edge.", "Spin–orbit coupling on its heavy atoms can change the masses markedly.", "The moments are held in their order, which a real crystal may have lost at 300 K. Another order, even of nearly the same energy, can halve or double a heavy mass.", "These masses can depend strongly on the U, and with the same U two codes differed by a quarter in one of our tests. Real carriers in such a crystal may hop as small polarons, which are left out.", "The remaining notes are on the crystal's structure and ground state.", "The magnetic orders were compared without spin–orbit coupling, which is strong on W, and can change which is lowest.", "r²SCAN+U+rVV10 can choose the wrong magnetic order, or give one to a crystal that really has none."], "caution": "Some of these results are doubtful; see the notes after them.", "values": {"electron_mass_mₑ": 3.6, "electron_masses_by_direction_mₑ": {"in the ab plane": 38, "along c": 1.3}, "electron_density_of_states_mass_mₑ": 5.4, "effective_density_of_conduction_states_at_300_K_per_cm3": 3.2e+20, "conduction_bottom_at": "Γ", "distance_to_the_next_conduction_band_of_its_spin_eV": 0.95, "hole_mass_mₑ": 8.8, "hole_masses_by_direction_mₑ": {"in the ab plane": 29, "along c": 3.7}, "hole_density_of_states_mass_mₑ": 6.4, "effective_density_of_valence_states_at_300_K_per_cm3": 4.1e+20, "valence_top_at": "M", "distance_to_the_next_valence_band_of_its_spin_eV": 0.01}, "structure": {"cell": {"a": 9.992, "c": 7.123}, "sites": [["Cs", "2a", 0, 0, 0], ["Cs", "4h", 0.1793, 0.6793, 0.5], ["W", "2d", 0, 0.5, 0], ["Cl", "2b", 0, 0, 0.5], ["Cl", "4g", 0.1716, 0.6716, 0], ["Cl", "8k", 0.3819, 0.8819, 0.2375]], "relaxed_in": "r²SCAN+U+rVV10 (U = 3 eV on W)", "starting_structure": "a calculated one from the Alexandria database"}, "ground_state": {"method": "r²SCAN+U+rVV10", "program": "dft", "energy_above_hull_meV_per_atom": 37, "magnetic_order": "antiferromagnetic", "kind_of_order_is_decided_in_this_method": false}, "notes_on_the_results": {"notes": ["The conduction band comes within 0.02 eV of its bottom at M too.", "The remaining notes are on the crystal's structure and ground state.", "The magnetic order is undecided, since the lowest states are too close to rank with confidence. The spins lie 7.1 Å or more apart and hardly couple, so they would be paramagnetic at all but the lowest temperatures.", "The gap in r²SCAN+U+rVV10 may be too narrow, but a U on Mo or W can also open a gap in a crystal that is really a metal."], "on_the_method": {"known_error": "We have no test on magnets or on bands as narrow as its electrons' and holes', whose masses depend strongly on the functional and the U, and whose real carriers often hop as small polarons."}}, "run_times": {"this_property": ["r²SCAN+U+rVV10 single point with band energies, 5 runs (22 atoms, 54 k-points, spin-polarised): from 23 s (bands at 20 k-points) to 1.7 min (bands at 320 k-points) on 16 vCPUs (AMD EPYC), summing to 5.0 min.", "BoltzTraP2, band interpolation and Boltzmann transport (22 atoms, 14 bands, 268 irreducible k-points): 4 s on 4 vCPUs (Intel Xeon).", "Together these used 79 vCPU-minutes."]}}